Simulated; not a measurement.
{"fragment": "CHCHCCHCHC", "formula": "C6H4", "face": "C49-TiSi₂(021)", "about": "Part of a network of reactions for the thermal atomic layer deposition of TiSi2 on itself. The slab was cut from the crystal at rev-vdW-DF2's lattice (a = 3.537, b = 13.585, c = 3.572 Å), and is 8.6 Å thick, with its lowest 56% of atoms held and Si outermost. In rev-vdW-DF2 it had the lowest surface energy, by only 0.1%, of 34 endings of 9 low-index faces that aren't polar, each in its smallest cell, at chemical potentials midway between those of the film's equilibria with its two neighbouring solids. In rev-vdW-DF2's tests of this slab with Cl, CO and an adatom, a finer k-mesh than the energies' moved an energy of adsorption by up to 0.010 eV (0.7%), a wider cell (where the site was the same) by 0.01 eV (0.8%), and more held layers by 0.04 eV (3.3%), where the percentages are of those energies' mean size. By rev-vdW-DF2's static energies this ending would take up more Si even at the film's Si-poor limit, so a lone fragment here binds to a face that would probably be partly covered. The solid TiSi2 of a cycle's reactions is the usual form, against which this one's static energy is -0.015 eV an atom in rev-vdW-DF2. The film is taken to be this form of the crystal, though it may grow in another, or be amorphous.", "method": "Plane-wave PAW DFT. rev-vdW-DF2 made the structures and vibrations, from starts that learned potentials proposed, and r²SCAN+rVV10, optB88-vdW and RPBE are single points on those structures. optB88-vdW is close kin to rev-vdW-DF2, so their agreement shows little, and RPBE has no dispersion, so it binds large fragments too weakly. A star marks what is adsorbed. Each fragment is alone in its cell on a clean face, where a film that grows is crowded and rough. Energies are electronic, with no zero-point energy unless they say so. The slab is Ti30Si60, with its lowest 50 atoms held, in a cell of 1.36 nm² by 25 Å, with a dipole correction. Its k-mesh is 2×2 shifted for structures and 3×3 for energies, which are extrapolated from a Gaussian smearing of 0.2 eV. Each energy had a search for lower electronic states. rev-vdW-DF2's also tested for a magnet, and the other methods have spin only where it found one. Free molecules and solids were relaxed in rev-vdW-DF2 too, in cells and meshes of their own, and each method has one cutoff for them and the slab. Atoms count as bonded within 1.22 times the sum of their covalent radii plus 0.1 Å, and hollows of different stacking aren't told apart. Wavenumbers are with the slab held still, so by the reduced mass the stretch of a bond to one of its atoms is too low, by up to about half where that atom is much the lighter.", "search": "The learned potential PET-MAD relaxed 112 starts, which were made by docking it at random sites. It then tried 96 changes to the lowest. Another learned potential relaxed 144 more starts. DFT relaxed 5 of the proposed structures.", "known_errors": ["Against 9 binding energies of H, O and small molecules on Ru, Rh and Ir, derived from measurements, the mean absolute error was 0.33 eV (29% of the mean size) in rev-vdW-DF2, 0.49 (43%) in r²SCAN+rVV10, 0.33 (29%) in optB88-vdW and 0.29 (25%) in RPBE. In rev-vdW-DF2, all of them were too strong. RPBE's error is mostly that of NH₃ and two alkanes, which it binds too weakly or not at all. In rev-vdW-DF2, 7 differences between them of over 0.2 eV (0.61 on average) were 25% off, and 100% had the right sign. So rev-vdW-DF2 missed our pass mark (0.2 eV and 25%, with differences under 50% off and 85% right in sign). Trends between faces are barely tested. No measured case had a halogen, a precursor or a large ligand, or was on Mo or a compound.", "A random 75 early fragments were searched again, about three times as hard and from another seed. In rev-vdW-DF2 that found a state over 0.1 eV lower (3% of a mean formation energy) in 6 of them, by at most 0.8 eV. The larger ones among them had had about 50 to 65 starts on PET-MAD, where later ones have 112."], "first_starts_that_became_something_else_on_PET-MAD": {"cyclo[C(CHCHC)CHCH]*": 3, "cyclo[CCHCHCCHCH]*": 3, "cyclo[CCH(CCHCH)CH]*": 2, "cyclo[C(CHCH)CCHCH]*": 2, "others": 6}, "formation_energy_eV": {"reaction": "6 CH4(g) → CHCHCCHCHC* + 10 H2(g)", "rev-vdW-DF2": 6.06, "r²SCAN+rVV10": 6.91, "optB88-vdW": 6.07, "RPBE": 8.26, "range": "2.20 eV, 32% of their mean size (0.85 eV without RPBE)", "signs": "agree"}, "in_rev-vdW-DF2": {"bonded": "C to 2 Si and 2 Ti; C to 1 Ti (×3); C to 1 Si and 2 Ti; C to 1 Si and 1 Ti", "bonds_to_the_slab_Å": {"C1–Si(s)": [1.9, 1.98], "C1–Ti(s)": [2.33, 2.41], "C2–Ti(s)": [2.3], "C4–Ti(s)": [2.36], "C6–Si(s)": [1.89], "C6–Ti(s)": [2.49, 2.56], "C7–Ti(s)": [2.35], "C9–Si(s)": [1.85], "C9–Ti(s)": [2.45]}, "own_bonds_Å": {"C1–C2": 1.45, "C2–C4": 1.42, "C4–C6": 1.43, "C6–C7": 1.47, "C7–C9": 1.38}, "bader_charge_e": -3.47, "bader_charges_e": {"C1": -1.55, "C2": -0.15, "C4": -0.13, "C6": -0.88, "C7": -0.12, "C9": -0.83}, "work_function_eV": {"clean": 4.95, "with_it": 4.42}, "d_band_centre_of_the_bonded_atoms_when_clean_eV": 1.01, "largest_move_of_a_slab_atom_Å": 1.24, "wavenumbers_cm-1": "191 251 266 285 336 367 394 472 497 520 569 706 740 763 780 846 901 985 1060 1129 1149 1227 1302 1336 1353 1437 2975 2989 3053 3086", "poses_and_their_eV_above_it_on_the_structures_mesh": [["C to 2 Si and 2 Ti; C to 1 Ti (×3); C to 1 Si and 2 Ti; C to 1 Si and 1 Ti", 0.0], ["C to 1 Si and 2 Ti; C to 1 Ti (×3); C to 1 Si and 1 Ti (×2)", 0.45], ["C to 2 Si and 1 Ti; C to 1 Si and 1 Ti; C to 1 Ti; C to 1 Si and 2 Ti; H to 1 Ti", 0.47], ["C to 1 Si and 2 Ti; C to 1 Si and 1 Ti (×2)", 0.52]], "structure_Å": "C1 0.00 0.00 0.46; C2 -0.64 -1.11 1.14; H3 -0.07 -1.92 1.61; C4 -2.05 -1.07 1.29; H5 -2.57 -1.79 1.93; C6 -2.67 0.13 0.83; C7 -4.00 0.55 1.28; H8 -3.99 1.38 2.00; C9 -5.23 0.04 0.92; H10 -6.08 0.57 1.38; Ti(s) 0.73 1.19 -1.40; Ti(s) -1.48 -1.23 -0.99; Si(s) 1.87 -0.35 0.33; Si(s) -1.39 1.40 0.24; Ti(s) -4.09 0.99 -1.02; Si(s) -5.79 -1.10 -0.42"}, "notes_on_the_results": {"doubts": ["It moves an atom of the slab by 1.24 Å, so it doesn't simply lie on the face as that was cut."]}, "run_times": ["a search for a fragment's poses with the learned potential PET-MAD (100 atoms): 1,100 s on 16 vCPUs (Intel Xeon).", "relaxations with a learned potential, and not DFT (100 atoms): 26 s on one shared H100.", "rev-vdW-DF2 relaxation of a slab, 6 runs (90 to 100 atoms): 52 to 354 s each on 16 vCPUs (AMD EPYC, Intel Xeon).", "rev-vdW-DF2 single point on a slab, with a search for lower electronic states, 3 runs (90 to 100 atoms): 31 to 879 s each on 16 vCPUs (AMD EPYC, Intel Xeon).", "r²SCAN+rVV10 single point on a slab, with a search for lower electronic states, 2 runs (90 to 100 atoms): 119 to 283 s each on 16 vCPUs (AMD EPYC, Intel Xeon).", "optB88-vdW single point on a slab, with a search for lower electronic states, 2 runs (90 to 100 atoms): 33 to 76 s each on 16 vCPUs (AMD EPYC, Intel Xeon).", "RPBE single point on a slab, with a search for lower electronic states, 2 runs (90 to 100 atoms): 44 to 85 s each on 16 vCPUs (AMD EPYC, Intel Xeon).", "rev-vdW-DF2 force constants of an adsorbate by finite differences in the DFT code, 2 runs (100 atoms): 461 to 646 s each on 16 vCPUs (AMD EPYC, Intel Xeon)."]}